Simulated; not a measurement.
{"material": "amorphous SiO₂/largely crystalline HfO₂ with an oxide layer of 75% Tb and 25% Ti", "family": "dipole layers between amorphous silica and largely crystalline hafnia", "design": {"dopant": "Ti", "codopant": "Tb", "share": 75}, "added_cations_1e14_per_cm2": {"Tb": 5.44, "Ti": 1.81}, "method": "Learned potentials made this structure. NEP89 quenched the two films, and PET-MAD relaxed them, and then, with every mass set to 25 u, melted the middle of the stack at 5000 K, held it at 3200 K for 4.5 ps, cooled it to 1400 K in 9 ps and then to 100 K, and relaxed it. r²SCAN in our DFT code at 500 eV (PAW, Γ point, dipole correction) then relaxed it for up to 12 steps, towards 0.12 eV/Å. Atoms tagged 0 stayed where the potentials put them, and those tagged 2 moved as one body. The undoped stacks' and crystalline oxides' values were calculated beforehand in our DFT code, with the same PAW files. A threshold shift is the vacuum step of a blank, which is the same stack with a layer of HfO₂, less this stack's. The learned potential is poor for open 4f shells, so it melted Y in place of Tb, and only the DFT relaxation tells the two apart. There Tb is trivalent, with its 4f electrons held in the core, so their levels are left out of the gap.", "check_against_measurements": "This method missed its check: for six elements, differences between mean shifts were 0.32 V off, where 0.25 was allowed and predicting no change gives 0.44. That supports a large change's direction, and not its size. The other quantities are unchecked. No measured shift was compared for Tb. Measured with Ti alone, in other stacks: about +0.25 V for 1 nm of its oxide (Maeng et al., Applied Physics Letters 96, 082905, 2010).", "limits": "There is no silicon channel, gate metal or fixed charge, and the layer was put at the interface by hand. The potentials have no explicit long-range electrostatics. PET-MAD's energies favour large dipoles more than r²SCAN's do, so it probably exaggerates differences between layers. The slab's free faces can set its gap. The melt's height is fixed by an assumed volume for each oxide, which the added thickness mostly repeats.", "note": "This is one small glass. Its step scatters from glass to glass by 0.6 to 1.2 V, depending on the layer, so only the mean of many is a prediction. A state's shares are as our DFT code divides it among the atoms, and another division would give other shares.", "caution": "Some of these results are doubtful; see the notes after them.", "zero_of_the_shifts": "The blank only adds HfO₂ to HfO₂, which should shift nothing, yet its vacuum step lies 0.26 ± 0.05 V from that of the stack with no layer, for an unknown cause. So the zero of these shifts is unsure by about that much, and those from the blank were mostly more negative than the measured ones. This layer's mean shift is negative from the blank and positive from the stack with no layer, so the calculation doesn't show which way it moves a threshold.", "threshold_shift_of_all_cells_V": {"mean": -0.257, "standard_error": 0.068, "cells": 128, "mean_from_the_stack_with_no_layer": 0.008}, "r2SCAN": {"vacuum_step_hafnia_less_silica_eV": -3.356, "slab_gap_eV": 1.08, "highest_filled_state_shares": {"O": 0.95, "Si": 0.03, "Hf": 0.0, "Tb": 0.01, "Ti": 0.0}, "lowest_empty_state_shares": {"O": 0.19, "Si": 0.0, "Hf": 0.05, "Tb": 0.0, "Ti": 0.75}, "threshold_shift_V": 1.676, "largest_force_left_eV_per_angstrom": 0.114, "dopants": {"Tb": {"effective_coordination_number": 4.94, "oxygen_bond_angstrom": 2.247, "share_of_its_oxygens_on_Si": 0.5, "share_of_its_oxygens_on_Hf": 0.61}, "Ti": {"effective_coordination_number": 4.18, "oxygen_bond_angstrom": 1.884, "share_of_its_oxygens_on_Si": 0.3, "share_of_its_oxygens_on_Hf": 0.7}}, "Si_O_Si_bridges": 40, "oxygens_on_one_Si": 16, "O_O_bonds": 0}, "structure_from_the_learned_potentials": {"cell_angstrom": [10.5, 10.5, 29.0], "elements": "O O Si O O Si O Si Si O O O Si O O O O O O O O O O Si O O O O O Si Si O Si Si O O O O Si O O O O Si Si O Si Si Si O O Si Si O Si O O O Si O O O Si O Si O O Si O O O Si O O Hf O O O Hf O Hf O O O O O O Hf O O Hf O O O O O Hf O Hf O Hf O Hf O Hf Hf O Hf Hf Hf O Hf O O Hf O O Hf O Hf O Hf O O O O O O O O Hf Hf O Hf O O O O Hf O Hf O O O Tb Tb O Ti Tb O O Ti Tb O O O O O O O O Tb O Tb O", "tags": "101110010000011110111100011001100101111000100010100000101101001000011010121221211211122112111121122211222212222121212122112212211112111222211212111111111111111111111", "positions_angstrom": [[7.189, 1.612, 14.127], [4.267, 9.809, 8.734], [2.09, 2.599, 10.411], [3.501, 4.735, 13.625], [0.624, 2.296, 11.076], [1.011, 0.326, 6.687], [6.202, 9.382, 6.814], [7.035, 6.033, 14.965], [4.406, 6.244, 7.156], [1.91, 1.123, 5.585], [3.037, 5.492, 7.546], [6.726, 3.792, 5.126], [10.164, 8.204, 6.574], [1.147, 6.929, 10.05], [6.585, 0.818, 16.477], [0.873, 4.445, 12.608], [5.334, 5.928, 11.304], [7.624, 4.59, 7.544], [2.304, 9.241, 10.369], [9.033, 2.657, 16.216], [2.967, 3.128, 11.692], [2.787, 1.259, 9.884], [8.337, 10.475, 7.804], [10.288, 6.881, 9.116], [7.386, 8.302, 8.853], [1.951, 3.789, 9.306], [7.411, 1.964, 11.445], [5.408, 3.419, 7.408], [9.9, 5.67, 8.11], [10.258, 3.328, 12.008], [7.12, 0.237, 15.062], [10.489, 1.35, 7.392], [3.357, 1.663, 6.112], [1.503, 8.068, 11.169], [8.288, 2.269, 6.472], [3.844, 9.426, 13.192], [0.386, 8.801, 12.081], [2.538, 7.362, 12.235], [6.409, 2.075, 12.702], [9.252, 4.658, 5.622], [2.946, 2.609, 7.393], [0.332, 9.541, 5.961], [9.659, 2.743, 13.362], [2.288, 4.052, 7.721], [7.985, 3.82, 6.154], [8.599, 2.178, 9.108], [7.972, 2.995, 10.334], [4.647, 9.438, 7.193], [2.795, 10.263, 9.258], [0.233, 6.815, 5.939], [1.908, 10.267, 7.911], [6.268, 4.406, 8.397], [8.918, 1.454, 7.711], [4.84, 5.424, 5.79], [3.162, 8.013, 13.584], [10.433, 8.205, 8.188], [0.867, 8.925, 17.77], [6.679, 3.881, 9.852], [7.622, 9.087, 7.468], [9.119, 6.857, 10.228], [4.16, 0.255, 6.34], [5.475, 5.844, 8.364], [2.346, 3.792, 13.025], [4.175, 7.852, 6.946], [10.364, 5.351, 6.577], [8.543, 8.26, 6.415], [1.026, 4.237, 6.72], [5.381, 9.828, 12.841], [5.277, 0.946, 12.534], [4.233, 2.712, 5.196], [6.144, 8.984, 11.756], [5.255, 3.833, 5.811], [2.016, 8.307, 14.724], [6.871, 0.665, 23.814], [7.396, 2.588, 19.683], [6.874, 4.164, 23.824], [1.62, 0.663, 23.814], [3.785, 1.907, 18.77], [2.915, 9.405, 23.445], [1.145, 5.972, 18.208], [9.731, 6.038, 19.207], [9.641, 2.413, 22.055], [10.069, 7.984, 15.321], [5.684, 7.767, 20.209], [9.059, 1.904, 19.135], [9.312, 7.665, 23.866], [6.919, 5.911, 21.862], [7.143, 9.23, 19.615], [8.267, 4.997, 15.197], [6.916, 9.414, 21.857], [6.616, 5.924, 19.777], [5.111, 5.912, 18.419], [5.846, 9.024, 18.035], [8.175, 4.672, 19.336], [6.92, 2.421, 21.86], [6.29, 2.891, 17.978], [2.106, 5.852, 19.9], [1.668, 5.909, 21.862], [2.918, 2.408, 23.448], [6.872, 7.666, 23.815], [1.652, 9.219, 19.542], [0.388, 4.458, 20.196], [8.167, 9.411, 23.44], [4.388, 9.407, 22.055], [0.254, 0.662, 22.34], [8.168, 2.411, 23.444], [3.063, 4.178, 19.773], [8.168, 5.912, 23.447], [2.916, 5.906, 23.45], [0.253, 7.662, 22.341], [4.061, 7.659, 23.872], [4.936, 0.498, 17.846], [4.066, 4.157, 23.874], [3.086, 7.575, 19.791], [5.502, 7.659, 22.344], [8.138, 7.324, 19.618], [4.39, 5.909, 22.061], [2.311, 1.811, 15.974], [1.62, 7.658, 23.817], [0.257, 4.162, 22.345], [0.436, 7.512, 20.229], [8.578, 8.306, 16.608], [9.312, 0.659, 23.865], [9.639, 9.413, 22.049], [1.559, 5.542, 15.521], [4.06, 0.654, 23.868], [1.67, 2.418, 21.861], [8.506, 9.614, 18.177], [0.841, 0.473, 20.06], [3.497, 9.644, 18.603], [1.109, 7.304, 16.507], [5.507, 4.161, 22.348], [5.769, 4.086, 20.257], [4.51, 3.777, 18.458], [6.342, 0.664, 19.783], [4.393, 2.411, 22.061], [1.666, 9.41, 21.858], [9.316, 4.16, 23.868], [5.502, 0.659, 22.342], [3.902, 0.722, 16.217], [3.6, 5.565, 15.583], [1.623, 4.161, 23.822], [1.932, 2.854, 14.302], [9.64, 5.912, 22.058], [1.535, 2.502, 19.561], [9.784, 0.96, 17.26], [0.873, 0.555, 15.548], [5.291, 5.411, 12.884], [7.107, 7.378, 10.668], [9.528, 6.705, 17.352], [9.097, 3.928, 11.038], [4.336, 7.863, 18.412], [7.012, 3.158, 15.822], [5.956, 3.576, 13.032], [8.609, 10.111, 15.358], [3.653, 3.811, 16.64], [7.062, 7.343, 15.901], [1.112, 2.36, 17.457], [4.276, 6.966, 14.158], [6.196, 9.703, 14.286], [3.335, 7.179, 16.955], [0.23, 9.585, 14.046], [5.73, 5.112, 15.438], [10.244, 3.999, 15.007], [6.87, 6.33, 13.384]]}, "structure_after_r2SCAN": {"cell_angstrom": [10.5, 10.5, 29.0], "elements": "O O Si O O Si O Si Si O O O Si O O O O O O O O O O Si O O O O O Si Si O Si Si O O O O Si O O O O Si Si O Si Si Si O O Si Si O Si O O O Si O O O Si O Si O O Si O O O Si O O Hf O O O Hf O Hf O O O O O O Hf O O Hf O O O O O Hf O Hf O Hf O Hf O Hf Hf O Hf Hf Hf O Hf O O Hf O O Hf O Hf O Hf O O O O O O O O Hf Hf O Hf O O O O Hf O Hf O O O Tb Tb O Ti Tb O O Ti Tb O O O O O O O O Tb O Tb O", "tags": "101110010000011110111100011001100101111000100010100000101101001000011010121221211211122112111121122211222212222121212122112212211112111222211212111111111111111111111", "positions_angstrom": [[7.414, 1.433, 14.046], [4.267, 9.809, 8.734], [2.116, 2.586, 10.384], [3.639, 4.648, 13.594], [0.665, 2.311, 11.096], [1.011, 0.326, 6.687], [6.202, 9.382, 6.814], [7.186, 5.99, 14.926], [4.406, 6.244, 7.156], [1.91, 1.123, 5.585], [3.037, 5.492, 7.546], [6.726, 3.792, 5.126], [10.164, 8.204, 6.574], [1.194, 6.859, 9.986], [6.795, 0.715, 16.417], [0.984, 4.466, 12.576], [5.394, 5.795, 11.294], [7.624, 4.59, 7.544], [2.353, 9.186, 10.343], [9.201, 2.59, 16.151], [3.051, 3.111, 11.63], [2.782, 1.226, 9.894], [8.337, 10.475, 7.804], [10.288, 6.881, 9.116], [7.386, 8.302, 8.853], [1.951, 3.784, 9.304], [7.474, 1.971, 11.42], [5.408, 3.419, 7.408], [9.9, 5.67, 8.11], [10.314, 3.39, 11.978], [7.282, 0.096, 15.005], [10.489, 1.35, 7.392], [3.357, 1.663, 6.112], [1.593, 7.969, 11.1], [8.288, 2.269, 6.472], [3.95, 9.348, 13.124], [0.483, 8.673, 12.033], [2.658, 7.269, 12.15], [6.542, 1.99, 12.715], [9.252, 4.658, 5.622], [2.946, 2.609, 7.393], [0.332, 9.541, 5.961], [9.696, 2.854, 13.343], [2.288, 4.052, 7.721], [7.985, 3.82, 6.154], [8.599, 2.178, 9.108], [8.011, 3.022, 10.317], [4.647, 9.438, 7.193], [2.797, 10.243, 9.246], [0.233, 6.815, 5.939], [1.908, 10.267, 7.911], [6.268, 4.406, 8.397], [8.918, 1.454, 7.711], [4.84, 5.424, 5.79], [3.291, 7.92, 13.488], [10.433, 8.205, 8.188], [1.104, 8.852, 17.713], [6.707, 3.9, 9.856], [7.622, 9.087, 7.468], [9.169, 6.863, 10.265], [4.16, 0.255, 6.34], [5.475, 5.844, 8.364], [2.444, 3.774, 12.96], [4.175, 7.852, 6.946], [10.364, 5.351, 6.577], [8.543, 8.26, 6.415], [1.026, 4.237, 6.72], [5.489, 9.772, 12.832], [5.371, 0.899, 12.578], [4.233, 2.712, 5.196], [6.286, 8.97, 11.749], [5.255, 3.833, 5.811], [2.161, 8.214, 14.646], [7.232, 0.577, 23.72], [7.658, 2.502, 19.576], [7.235, 4.076, 23.73], [1.98, 0.575, 23.721], [4.041, 1.847, 18.71], [3.276, 9.317, 23.352], [1.408, 5.89, 18.114], [10.01, 5.951, 19.11], [10.002, 2.324, 21.961], [10.246, 7.896, 15.266], [5.995, 7.674, 20.134], [9.32, 1.825, 19.051], [9.673, 7.576, 23.773], [7.28, 5.823, 21.768], [7.403, 9.166, 19.53], [8.415, 4.965, 15.17], [7.277, 9.326, 21.763], [6.91, 5.842, 19.676], [5.399, 5.837, 18.326], [6.1, 8.952, 17.959], [8.466, 4.583, 19.235], [7.281, 2.333, 21.766], [6.532, 2.781, 17.872], [2.393, 5.779, 19.785], [2.029, 5.821, 21.768], [3.279, 2.32, 23.354], [7.232, 7.578, 23.722], [1.94, 9.138, 19.45], [0.706, 4.386, 20.112], [8.528, 9.323, 23.347], [4.748, 9.319, 21.961], [0.614, 0.574, 22.247], [8.529, 2.322, 23.351], [3.374, 4.124, 19.686], [8.529, 5.823, 23.353], [3.277, 5.818, 23.356], [0.614, 7.573, 22.247], [4.422, 7.57, 23.778], [5.158, 0.432, 17.756], [4.427, 4.069, 23.78], [3.386, 7.496, 19.707], [5.863, 7.571, 22.25], [8.429, 7.25, 19.494], [4.751, 5.821, 21.968], [2.5, 1.738, 15.841], [1.98, 7.57, 23.723], [0.617, 4.074, 22.251], [0.747, 7.416, 20.144], [8.787, 8.203, 16.57], [9.673, 0.571, 23.772], [10.0, 9.325, 21.955], [1.755, 5.488, 15.479], [4.421, 0.565, 23.774], [2.031, 2.33, 21.767], [8.759, 9.552, 18.11], [1.148, 0.387, 20.007], [3.752, 9.565, 18.512], [1.315, 7.253, 16.412], [5.868, 4.073, 22.255], [6.072, 4.009, 20.164], [4.784, 3.706, 18.343], [6.588, 0.585, 19.752], [4.753, 2.323, 21.967], [2.027, 9.321, 21.764], [9.676, 4.072, 23.774], [5.862, 0.571, 22.248], [4.112, 0.685, 16.153], [3.784, 5.492, 15.523], [1.984, 4.073, 23.729], [2.028, 2.817, 14.225], [10.001, 5.823, 21.964], [1.835, 2.422, 19.441], [9.997, 0.881, 17.139], [1.088, 0.457, 15.449], [5.419, 5.319, 12.875], [7.129, 7.315, 10.629], [9.782, 6.591, 17.252], [9.141, 3.964, 11.008], [4.605, 7.775, 18.307], [7.176, 3.077, 15.645], [6.132, 3.465, 13.222], [8.771, 9.973, 15.291], [3.859, 3.727, 16.569], [7.244, 7.293, 15.873], [1.334, 2.278, 17.337], [4.412, 6.886, 14.079], [6.276, 9.596, 14.292], [3.576, 7.124, 16.886], [0.326, 9.498, 13.946], [5.889, 5.087, 15.429], [10.411, 4.004, 15.007], [6.988, 6.268, 13.349]]}, "notes_on_the_results": {"known_limit": "Where our DFT code holds a lanthanide's 4f shell in the core, it uses pslibrary's PAW files with an added f projector. That projector was set by agreement with VASP, so a repeat in VASP isn't wholly independent. "}, "run_times": ["melt and quench of 2 cells with the learned potential PET-MAD, 64 runs (165 atoms): 2,053 to 5,616 s each on 4 vCPUs (AMD EPYC, Intel Xeon).", "r²SCAN relaxation in our DFT code, 128 runs (165 atoms): 130 to 933 s each on 16 vCPUs (AMD EPYC, Intel Xeon).", "HSE06 single point in our DFT code, 4 runs (165 atoms): 661 to 766 s each on 16 vCPUs (AMD EPYC)."]}